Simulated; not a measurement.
{"formula": "Y3Sc", "space_group": "Cmcm", "property": "relaxed structure and formation energy", "method": {"name": "r²SCAN", "program": "dft", "known_error": "On alloys and other crystals with few anions or none in our tests, it missed measured formation enthalpies by 0.05 eV per atom and volumes by 1.5% on average. Its competing phases and elements may have used any of our builds. Put on one zero, their energies agreed within 0.13 meV per atom in nine of ten, but about one magnetic run in fifty ended in another state."}, "notes": ["A learned potential took the relaxation's first steps, and DFT finished it. No distortion of lower symmetry was looked for, except any that an order of spins or orbitals brings, so the crystal may be unstable against one.", "The hull is built from a list of measured and predicted phases of these elements, in the same method. Most of those were relaxed by a learned potential and then loosely by DFT, which in a few left the potential's cell as it was.", "In our tests the cohesive energies of 22 transition metals missed by 0.4 eV per atom on average, and a compound carries its elements' errors in proportion.", "The states at the Fermi level are averaged over about 0.1 eV.", "A label such as Y1 counts that element's sites, in the structure's order.", "The formation energy is relative to hcp Y (ferromagnetic in r²SCAN, unlike the real metal; the moments lower that metal by about 40 meV per Y atom) and hcp Sc (ferromagnetic in r²SCAN, unlike the real metal; the moments lower that metal by about 40 meV per Sc atom).", "r²SCAN can give a metal moments that are too large, or that the real one lacks, and can choose the wrong order."], "structure": {"cell": {"a": 7.124, "b": 12.324, "c": 5.735}, "sites": [["Y", "4c", 0, 0.083, 0.25], ["Y", "8g", 0.2465, 0.3357, 0.25], ["Sc", "4c", 0, 0.5806, 0.25]], "relaxed_in": "r²SCAN", "before_relaxation": {"source": "a calculated one from the Alexandria database", "space_group": "Cmcm", "cell": {"a": 7.126, "b": 12.346, "c": 5.566}, "sites": [["Y", "4c", 0, 0.0826, 0.25], ["Y", "8g", 0.2477, 0.3352, 0.25], ["Sc", "4c", 0, 0.5813, 0.25]]}}, "values": {"formation_energy_eV_per_atom": 0.033, "energy_above_hull_meV_per_atom": 33, "cohesive_energy_eV_per_atom": 4.06, "band_gap_eV": 0.0, "states_at_fermi_level_per_eV_per_atom": 0.88, "unenhanced_sommerfeld_coefficient_mJ_per_K2_per_mol_of_atoms": 2.08, "density_g_per_cm3": 4.11, "volume_Å3_per_atom": 31.47, "magnetic_order": "ferromagnetic", "kind_of_order_is_decided_in_this_method": true, "net_moment_μB_per_formula_unit": 2.76, "dimensions_of_bonding": 3, "is_polar": false, "nearest_neighbours_Å": {"Sc–Sc": 3.49, "Y–Sc": 3.49, "Y–Y": 3.51}, "neighbours": {"Y1": "10 Y at 3.52 to 3.58 Å and 2 Sc at 3.56 Å [anticuboctahedron]", "Y2": "4 Sc (1 at 3.49, 2 at 3.52 and 1 at 3.63 Å) and 8 Y at 3.51 to 3.61 Å [anticuboctahedron]", "Sc": "2 Sc at 3.49 Å and 10 Y at 3.49 to 3.63 Å [anticuboctahedron]"}, "lowest_mixture_of_other_formulas": [{"formula": "Y", "share_of_atoms": 0.75}, {"formula": "Sc", "share_of_atoms": 0.25}], "energy_above_that_mixture_meV_per_atom": 33}, "notes_on_the_results": {"notes": ["Another structure of this formula, one built by analogy with a form of Ho₃Sc, in space group P6_3/mmc, lies 10 meV per atom below the crystal. That structure has a formation energy of 0.023 eV per atom and 31.4 Å³ per atom, and is listed with 8 atoms in its primitive cell. On its own mesh of k-points, that structure's gap is zero in r²SCAN."]}, "run_times": {"relaxation_and_ground_state": ["The learned potential PET-MAD, first guess at the structure, which DFT may not use (8 atoms): 11 s on 4 vCPUs (Intel Xeon).", "r²SCAN single point, 12 runs (8 atoms): from 13 s (32 k-points, spin-polarised) to 2.0 min (120 k-points, spin-polarised, light settings) on 4 vCPUs (Intel Xeon), summing to 7.2 min.", "r²SCAN single point, 20 runs (spin-polarised): from 9 s (16 atoms, 80 k-points, light settings) to 53 s (16 atoms, 180 k-points) on 16 vCPUs, summing to 7.2 min.", "r²SCAN relaxation, 3 runs (spin-polarised, 5 steps): from 17 s (8 atoms, 160 k-points) to 95 s (16 atoms, 180 k-points) on 16 vCPUs (Intel Xeon), summing to 3.0 min.", "r²SCAN single point with band energies (8 atoms, 360 k-points, bands at 166 k-points, spin-polarised): 46 s on 16 vCPUs (Intel Xeon).", "Together these used 3.4 vCPU-hours."]}}